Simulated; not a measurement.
{"property": "adsorption energy", "adsorbate": "EtCpH", "adsorbate_name": "1-ethylcyclopentadiene", "adsorbate_formula": "C7H10", "surface": "bare Cu(111)", "series": ["Adsorption of the cyclopentadienes on bare Cu(111), changing the alkyl groups", "Adsorption of EtCpH on the metals, nitrides and oxides that meet in selective deposition, changing the surface"], "definition": "The energy of the slab with one adsorbate, less those of the relaxed clean slab and the free adsorbate, so that a negative one means binding. It has no zero-point, thermal or spin–orbit term.", "method": "Plane-wave PAW DFT, with a dipole correction and Gaussian smearing of 0.2 eV, extrapolated to none. r²SCAN+rVV10 relaxed the slabs at a cutoff of 570 eV with a shifted 2×2 mesh, and their energies are single points with a shifted 4×4 mesh. rev-vdW-DF2 and vdW-DF2 each relaxed the lowest structure and its references again, with no search of its own (so a looser form may be lower in it) and with the slab scaled to its own lattice, at 510 eV (570 for vdW-DF2). The free adsorbate is in a box, at Γ with 0.01 eV of smearing, relaxed from a conformer that the learned potential OrbMol chose. The DFT code's cutoffs are the middle of a smooth edge, and its single points have its search for lower electronic states. The slab's runs have no spin.", "slab": "The slab was cut from the bulk crystal, with 4 atomic layers. The lowest 2 are held at the bulk's places. Its cell has 64 Cu, and one adsorbate on one side, which is 1.14 per nm².", "search": "The learned potential PET-MAD with D3 and another learned potential proposed poses from 240 starts and 62 further moves. DFT took a few steps in 5 trials, and went on to relax 3. The search was for the whole molecule, and didn't look for its reactions, whose products may lie much lower. Starts were put in contact, so a barrier may lie between the gas and a structure here.", "known_errors": "Against 16 measured energies of NH₃ and small organic molecules on Cu, Ag, Au and Pt, r²SCAN+rVV10 failed our check. It missed them by 0.22 eV on average (31% of their mean), always binding too strongly, and changes between like cases by 0.22 eV (42%). The other methods' errors in the energies were 11% in rev-vdW-DF2, 34% in vdW-DF2 and 55% in RPBE (4 cases). Against the RPA on its own structures, on Cu, Ru, Mo and TiN, r²SCAN+rVV10 bound molecules more strongly by 0.42 eV on average (44%, in 38 cases), and atoms and radicals by 0.45 eV (12%, in 17). rev-vdW-DF2 did so by 21% and 13%. In 70 random cases, two searches that were at least as thorough as this one differed by over 0.05 eV in five (by up to 1.2 eV, or about 50%), and in a sixth only one of them found a minimum with the molecule whole. So a lower structure is missed in a few per cent or more. In 25 cases, 1.3 to 2 times the area moved the energy by 0.02 eV on average (1%), and 0.19 at most. On ten metallic faces two more held layers moved CO's and O's energies by 0.06 eV on average (2%), and by 0.13 at most.", "adsorption_energy_eV": {"r²SCAN+rVV10": -1.08, "rev-vdW-DF2": -0.81, "vdW-DF2": -0.6}, "agreement": "The 3 functionals agree on the sign. They span 0.48 eV, or 44% of r²SCAN+rVV10's value.", "log10_of_the_desorption_rate_per_s": {"about": "Only an estimate, which takes the binding energy for the barrier. Its prefactor of 1e16 per second is assumed, and could be off by two or three powers of ten. Each 0.1 eV of error in the energy is about another, and r²SCAN+rVV10 mostly binds too strongly, so the true rate is probably higher, and may lie outside the range. A reaction may come first.", "150 °C": {"r²SCAN+rVV10": 3, "range_over_the_functionals": [3, 9]}, "300 °C": {"r²SCAN+rVV10": 7, "range_over_the_functionals": [7, 11]}}, "in_r²SCAN+rVV10": {"geometry": {"about": "A bond here is a distance within 0.4 Å of the sum of two covalent radii, or 0.3 Å with H.", "binding": "2 of its C are each bonded to 1 Cu of the surface.", "bonds_to_the_surface": {"adsorbate C (which had bonds to 2 C and 1 H) to surface Cu": {"ang": [2.21, 2.38], "bond_index_ICOBI": [0.19, 0.12]}}, "height_of_its_lowest_C_over_the_outermost_Cu_ang": 2.28, "its_most_changed_bonds_free_and_adsorbed_ang": {"C–C": [[1.345, 1.39], [1.35, 1.365], [1.497, 1.509], [1.49, 1.485]]}, "largest_move_in_the_slab_but_for_H_ang": {"Cu": 0.17}, "shortest_distance_to_its_periodic_images_ang": 3.76}, "parts_of_the_energy_eV": {"straining_the_slab": 0.11, "straining_the_adsorbate": 0.23, "between_its_periodic_images_without_the_slab": -0.01, "joining_the_two_in_those_shapes": -1.41}, "rVV10's_term_within_the_whole_eV": -0.63, "bader_charges_e": {"net_on_the_adsorbate's_atoms": -0.04, "at_its_closest_bonds_before_and_after": {"adsorbate C (which had bonds to 2 C and 1 H)": [-0.05, -0.12], "surface Cu": [-0.03, 0.12]}}, "dipole_of_the_free_adsorbate_debye": 0.88, "work_function_clean_and_covered_eV": [4.93, 3.62], "d_band_centre_of_the_clean_site_from_the_fermi_level_eV": {"Cu": -2.6}, "structure": {"about": "In Å, from the slab's nearest atom, with z along the outward normal.", "cell_ang": [[10.07, 0.0, 0.0], [-5.035, 8.721, 0.0], [0.0, 0.0, 27.0]], "adsorbate": ["C 1.67 -4.46 3.26", "C 0.32 -3.79 3.05", "C 0.39 -2.35 2.68", "C 1.49 -1.60 2.36", "C 1.08 -0.22 2.10", "C -0.30 -0.13 2.18", "C -0.82 -1.46 2.68", "H 2.28 -4.40 2.35", "H 2.23 -3.98 4.07", "H 1.54 -5.51 3.49", "H -0.30 -3.88 3.95", "H -0.24 -4.32 2.26", "H 2.52 -1.93 2.39", "H 1.77 0.62 2.09", "H -0.84 0.80 2.35", "H -1.68 -1.88 2.14", "H -1.16 -1.33 3.72"], "nearest_atoms_of_the_slab": ["Cu 0.00 0.00 0.00", "Cu -1.29 -2.21 -0.22", "Cu 0.00 -4.38 -0.20", "Cu 2.55 0.01 -0.20", "Cu 2.54 -4.38 -0.19", "Cu 1.28 -2.21 -0.11", "Cu 1.27 2.21 -0.21", "Cu 3.81 -2.19 -0.19", "Cu -1.26 2.20 -0.19", "Cu -2.52 -0.01 -0.19", "Cu -3.78 -2.19 -0.18", "Cu -2.52 -4.37 -0.17", "Cu 3.79 2.18 -0.18", "Cu 1.27 -6.55 -0.18", "Cu 5.04 -4.36 -0.17"]}}, "as_the_other_functionals_relaxed_it": {"rev-vdW-DF2": {"lattice_longer_by_percent": 1.3, "bond_from_its_C_to_Cu_ang": 2.32}, "vdW-DF2": {"lattice_longer_by_percent": 5.4, "binding": "No atom of it is within bonding distance of the surface, and it has no ordinary hydrogen bond.", "distance_from_its_H_to_Cu_ang": 2.8}}, "orbital_levels_from_the_vacuum_eV": {"about": "An empty level within 1.2 eV of the vacuum is left out.", "r²SCAN+rVV10": {"free_adsorbate": {"highest_filled": -5.13}}}, "runs_below": "They are those on the slab with its adsorbate, and any that ran out of memory. The references' had like inputs, and are left out with their warnings. The first steps were stopped after six on purpose, which the DFT code can call a failure.", "run_times": ["relaxations with a learned potential, and not DFT (81 atoms): 46 s on one shared H100.", "search for poses with the learned potential PET-MAD-S 1.6.0 and D3 (81 atoms): 2,601 s on 16 vCPUs (AMD EPYC).", "r²SCAN+rVV10 first steps from several poses in the DFT code, 2 runs (81 atoms): 239 to 1,201 s each on 8 vCPUs (AMD EPYC, Intel Xeon).", "r²SCAN+rVV10 relaxation, 3 runs (81 atoms): 282 to 821 s each on 8 vCPUs (AMD EPYC, Intel Xeon).", "r²SCAN+rVV10 single point (81 atoms): 697 s on 16 vCPUs (AMD EPYC).", "rev-vdW-DF2 relaxation (81 atoms): 750 s on 8 vCPUs (AMD EPYC).", "rev-vdW-DF2 single point (81 atoms): 122 s on 16 vCPUs (AMD EPYC).", "vdW-DF2 relaxation (81 atoms): 951 s on 8 vCPUs (AMD EPYC).", "vdW-DF2 single point (81 atoms): 82 s on 16 vCPUs (AMD EPYC)."]}